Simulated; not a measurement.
{"formula": "PbS", "space_group": "Fm-3m", "property": "point defect", "of": {"defect": "Gd on Pb's site"}, "method": {"name": "HSE06 supercell at one k-point, with the atoms relaxed from where r²SCAN+rVV10 left them after a search in PBEsol, and corrected for its size, with r²SCAN+rVV10's changes of energy in a larger supercell of 128 atoms, with the 4f electrons of Gd held in the core, as many as Gd³⁺ has", "program": "VASP 6.6.1, with our DFT code for the band gap and the permittivities, and pydefect 0.10.1 for the correction", "known_error": "This sort of defect wasn't checked systematically, but donors' levels deeper than 0.1 eV were 0.3 eV from measured ones on average, and anion vacancies' 0.5 eV; any level at which the 4f shell of Gd gains or loses an electron is missing, and so is any charge that needs one; those tests had no larger supercell and no relaxation in the hybrid."}, "notes": ["Charges from +1 to −1 were calculated, in a supercell of 54 atoms whose images lie 12.6 Å apart. There, at one mean-value k-point, away from Γ, VASP relaxed seven defect structures with PBEsol, and then, with r²SCAN+rVV10, the best at each charge that the defect held. A relaxation stops, often at its first step in the second functional, once it is predicted to gain under 4 meV more in the first or 8 meV in the second, and that gain is counted. One that runs out of steps may have up to 50 meV left. The size correction (after Kumagai and Oba) uses a static permittivity of over 200.", "The 4f electrons of Gd are held in the core, so any band edge, level or trapping that they would bring is left out.", "A DX centre isn't ruled out, since the search has missed that deep state of charge −1 in other such donors. Only the nearest neighbours are listed, so longer bonds may be left out.", "A shallow level's depth isn't the hybrid's own, since the model takes its mass and permittivity from the study in r²SCAN.", "The remaining notes are on the crystal's structure and ground state.", "The ground state's two gaps alone don't show whether spin–orbit coupling has inverted the bands.", "Without spin–orbit coupling, the gap in r²SCAN+rVV10 of a compound of Pb, Bi or Po can be far wider than the real one, as it is in PbTe and Bi₂Te₃.", "With spin–orbit coupling a gap in r²SCAN+rVV10 is usually too narrow, unless the bands are inverted, so it needn't be nearer the real one than the gap without."], "caution": "Some of these results are doubtful; see the notes after them.", "structure": {"cell": {"a": 5.941}, "sites": [["Pb", "4a", 0, 0, 0], ["S", "4b", 0.5, 0.5, 0.5]], "relaxed_in": "r²SCAN+rVV10", "starting_structure": "a measured one from the Crystallography Open Database"}, "values": {"host_band_gap_eV": 0.81, "stable_charges": [1, 0], "further_charges_may_be_stable": true, "transition_levels": [{"charges": "+1/0", "above_valence_band_eV": 0.81, "below_conduction_band_eV": 0.0, "kind": "shallow donor"}]}, "ground_state": {"method": "r²SCAN+rVV10", "program": "our DFT code", "energy_above_hull_meV_per_atom": 0, "magnetic_order": "none"}, "notes_on_the_results": {"notes": ["VASP then relaxed the perfect cell and two of the defect's structures in HSE06, on the same lattice but without dispersion forces. The perfect cell's atoms hardly moved. The valence-band top is the perfect cell's highest level, moved by r²SCAN's step from its k-point to the true top, and the gap of 0.8 eV is HSE06's by our DFT code. These values leave out spin–orbit coupling, which narrows the ground state's gap by 0.48 eV.", "With r²SCAN+rVV10, VASP also relaxed the states that are stable or nearly so in a larger supercell, of 128 atoms whose images lie 16.8 Å apart, and corrected them likewise. That changed their energies by +0.14 eV at +1. HSE06 wasn't run in that cell, and its energies at those charges are given the same changes.", "As the Fermi level rises through the gap, the defect's charge goes from +1 to 0. (+1/0) is shallow: no deeper state of its electron was found, and a hydrogen-like model with a calculated band mass of 0.19 free-electron masses binds it by under 0.01 eV. No negative state was found to be stable in the gap.", "Counting from the valence-band top, the study from r²SCAN+rVV10's energies, in the same gap, has (+1/0) shallow, under 0.01 eV from the conduction-band bottom by a hydrogen-like model.", "At a charge of +1, it has 6 S at 2.78 Å, where Pb had 6 S at 2.97 Å.", "In HSE06 some of the charge is in a band at a charge of 0, so that state is left out.", "The defect's own relaxation in HSE06 gained 0.00 eV at +1.", "These further numbers aren't settled. A state at a charge of 0 isn't counted, since some of the charge is in a band. If it is counted, then by HSE06's own states, at +1 and 0, (+1/0) lies 0.19 eV inside the conduction band. The energy of so spread an electron depends on the cell. At its one k-point, the perfect crystal's lowest empty level lies 0.42 eV above the conduction-band bottom, and the electron gains up to 0.09 eV by exchange with itself."]}, "run_times": {"this_property": ["Our DFT code, r²SCAN single point, 2 runs (2 atoms): 3 s (6×6×6 k-mesh) and 3 s (9×9×9 k-mesh) on 4 vCPUs.", "Our DFT code, r²SCAN single point with band energies, 3 runs (2 atoms): from 2 s (432 k-points, bands at 12 k-points) to 4 s (7×7×7 k-mesh, bands at 4 k-points) on 4 vCPUs (AMD EPYC), summing to 10 s.", "Our DFT code, HSE06 single point with band energies (2 atoms, 7×7×7 k-mesh, bands at 1 k-point): 10 s on 16 vCPUs (AMD EPYC).", "Our DFT code, r²SCAN DFPT Γ-point phonons, permittivity and Born charges with their ground state (2 atoms, 9×9×9 k-mesh, 9×9×9 k-mesh for the density and further k-points of its own for the field's response): 24 s on 4 vCPUs (AMD EPYC).", "Our DFT code, r²SCAN DFPT Γ-point phonons with their ground state (2 atoms, 14×14×14 k-mesh): 8 s on 16 vCPUs (AMD EPYC).", "pydefect, finite-size charge corrections, 8 runs: 1 to 3 s each on 4 vCPUs (AMD EPYC), summing to 15 s.", "Its runs, timed or not, include those on the perfect crystal, and the semilocal search for the defect's structures."]}}